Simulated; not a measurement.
{"formula": "CaMgTe2", "space_group": "R-3m", "property": "electronic permittivity and Born charges", "method": {"name": "HSE06 perturbation theory, with the ions held, on the structure from r²SCAN+rVV10", "program": "dft", "known_error": "In our tests of HSE06 on 19 crystals without moments, the electronic permittivity was typically 2% from the measured one, and at worst 35% too low."}, "notes": ["The indices and the reflectance, at normal incidence, hold well below the gap and above the vibrations, and the polarisability is by Clausius and Mossotti's relation. A single permittivity is a mean over directions, and the single index and the reflectance follow from the mean electronic permittivity. The principal indices are listed lowest first, and the birefringence is their spread.", "Tensors have x along a and y in the plane of a and b, and a Born tensor is that of the atom at its site's listed position, with a row for each direction of the field.", "The structure's stability wasn't tested in HSE06.", "The values leave out spin–orbit coupling.", "The remaining notes are on the crystal's structure and ground state.", "The gap in r²SCAN+rVV10 is typically 20 to 30% too narrow, by our tests.", "With spin–orbit coupling a gap in r²SCAN+rVV10 is usually too narrow, so it needn't be nearer the real one than the gap without."], "caution": "Some of these results are doubtful; see the notes after them.", "structure": {"cell": {"a": 4.335, "c": 21.322}, "sites": [["Ca", "3a", 0, 0, 0], ["Mg", "3b", 0, 0, 0.5], ["Te", "6c", 0, 0, 0.2436]], "relaxed_in": "r²SCAN+rVV10", "starting_structure": "a calculated one from the Alexandria database"}, "values": {"electronic_permittivity": 6.59, "refractive_index": 2.57, "principal_refractive_indices": [2.565, 2.565, 2.571], "birefringence": 0.006, "reflectance_below_the_gap": 0.193, "electronic_polarisability_Å3_per_formula_unit": 18.0, "electronic_permittivity_tensor": [[6.58, 0, 0], [0, 6.58, 0], [0, 0, 6.61]], "born_charges_e": [{"site": "Ca", "mean": 2.43, "tensor": [[2.31, 0, 0], [0, 2.31, 0], [0, 0, 2.66]]}, {"site": "Mg", "mean": 2.58, "tensor": [[2.68, 0, 0], [0, 2.68, 0], [0, 0, 2.38]]}, {"site": "Te", "mean": -2.5, "tensor": [[-2.5, 0, 0], [0, -2.5, 0], [0, 0, -2.52]]}]}, "ground_state": {"method": "r²SCAN+rVV10", "program": "dft", "energy_above_hull_meV_per_atom": 34, "magnetic_order": "none"}, "notes_on_the_results": {"notes": ["Those differ slightly, which adds to the error of any difference between the runs, and can by itself fail a check.", "The field's first k-mesh was too coarse, so HSE06's response is from a finer one."]}, "run_times": {"this_property": ["HSE06 single point (4 atoms, 25 k-points): 5 s on 16 vCPUs (AMD EPYC).", "HSE06 DFPT permittivity and Born charges with their ground state (4 atoms, 25 k-points): 81 s on 16 vCPUs (AMD EPYC).", "HSE06 DFPT permittivity and Born charges with their ground state (4 atoms, 108 k-points, further k-points of its own for the field's response): 77 s on 16 vCPUs (AMD EPYC).", "Together these used 43 vCPU-minutes."]}}